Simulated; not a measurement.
{"formula": "Y2FePt9", "space_group": "P4/mmm", "property": "Bader charges", "method": {"name": "r²SCAN, with Bader's analysis of the density", "program": "our DFT code", "known_error": "In our tests on over 100 crystals, our DFT code's and VASP's mean charges of an element differed by 0.01 e in the median, and by about 0.3 e at most, in perchlorates, where our DFT code's match a calculation with all the electrons."}, "notes": ["Sites are numbered by element in the order of the structure's list, and are given only where an element's atoms differ by 0.05 e or more.", "A Bader charge is not an oxidation state: in a salt it's usually smaller, and in an alloy it also counts how the atoms share the space.", "Our own script averages the atoms' charges, and gives any maximum of the density on a bond between two like atoms of a non-metal or metalloid to those atoms.", "Electrons between the atoms, as in an electride, count as an atom's unless the density has a maximum there.", "The values leave out spin–orbit coupling.", "The remaining notes are on the crystal's structure and ground state.", "r²SCAN puts the magnetic metals Cr, Fe and Co too low in energy beside many of their compounds, so one that has been made can seem unstable, most of all where that element is among its competing phases.", "r²SCAN can give a metal moments that are too large, or that the real one lacks, and can choose the wrong order."], "values": {"mean_charges_e": {"Y": 1.8, "Fe": 1.06, "Pt": -0.52}, "charges_of_unlike_sites_e": {"Pt1": -0.27, "Pt2": -0.6, "Pt3": -0.64, "Pt4": -0.48}, "mean_basin_volumes_Å3": {"Y": 12.1, "Fe": 9.7, "Pt": 18.1}}, "structure": {"cell": {"a": 4.042, "c": 12.03}, "sites": [["Y", "2g", 0, 0, 0.3278], ["Fe", "1a", 0, 0, 0], ["Pt", "1c", 0.5, 0.5, 0], ["Pt", "2e", 0, 0.5, 0.5], ["Pt", "2h", 0.5, 0.5, 0.3263], ["Pt", "4i", 0, 0.5, 0.1515]], "relaxed_in": "r²SCAN", "starting_structure": "a calculated one from the Alexandria database"}, "ground_state": {"method": "r²SCAN", "program": "our DFT code", "energy_above_hull_meV_per_atom": 17, "magnetic_order": "ferromagnetic"}, "run_times": {"this_property": ["Our DFT code, r²SCAN single point with Bader charges (12 atoms, 484 k-points, spin-polarised): 31 s on 16 vCPUs (AMD EPYC)."]}}